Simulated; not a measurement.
{"formula": "CsNdTe2", "space_group": "R-3m", "property": "orbital make-up of the electronic states", "method": {"name": "r²SCAN+rVV10, with Löwdin's projections of the states", "program": "our DFT code", "known_error": "In our tests on 61 crystals, our DFT code and VASP agreed within 0.05 eV on a centre and 1 point on a share nine times in ten, but another choice of orbitals often changes a share by 10 to 60% of itself, and typically moves a centre by 0.1 eV, or by 0.3 for an early metal's d and 0.7 for a metal's p."}, "notes": ["Our DFT code projects the states on free atoms' orbitals, made orthogonal by Löwdin's method, and our own script averages over energy, so counts and shares are approximate.", "A shell's centre is the mean energy of the middle 80% of its filled states, over all its element's atoms, and its marks are the means around their 10% and 90% points. Its count includes its share of the bonds, so a formally empty shell has one too.", "Energies are from the valence-band top, and states are counted down to −17 eV. A shell may have gaps between its marks, so its centre is a mean and needn't be a level. Weight in a distant band can pull a mark far out, and the centre too.", "The shares of the highest filled and the lowest empty state are means over any states that are degenerate with them. Those within 0.3 eV can differ, since a flatter band nearby can outweigh that state.", "The rest of the states lies in shells that aren't named, such as most elements' outer s, or in no orbital, as between the atoms. Most metals' empty p shells aren't projected on, so their neighbours' counts and shares take in part of that weight.", "The empty d shell of Cs isn't projected on, so the other atoms' shares take in part of that weight.", "The d shell of Nd is wide enough to take in part of the neighbours' states, so its weight in the filled states can be too high.", "These states are calculated without spin–orbit coupling, which would split Cs 5p and Te 5p.", "The remaining notes are on the crystal's structure and ground state.", "Nd is calculated as trivalent, with its 4f electrons held in the core, so their moment and levels are left out. Its PAW file is pslibrary's, regenerated with an added f projector that was set by agreement with VASP.", "The gap in r²SCAN+rVV10 is typically 20 to 30% too narrow, by our tests.", "With spin–orbit coupling a gap in r²SCAN+rVV10 is usually too narrow, so it needn't be nearer the real one than the gap without.", "The ground state's values with spin–orbit coupling are our DFT code's without it, plus the changes that VASP finds in r²SCAN, since our DFT code can't add it with our PAW files that hold 4f electrons in the core."], "caution": "The crystal's structure or ground state is in some doubt; see the notes after the results.", "structure": {"cell": {"a": 4.624, "c": 26.644}, "sites": [["Cs", "3a", 0, 0, 0], ["Nd", "3b", 0, 0, 0.5], ["Te", "6c", 0, 0, 0.2324]], "relaxed_in": "r²SCAN+rVV10", "starting_structure": "a measured one from the Crystallography Open Database"}, "values": {"filled_shells": {"Cs 5p": {"electrons_per_atom": 6.0, "centre_eV": -8.52, "lower_mark_eV": -8.9, "upper_mark_eV": -8.3}, "Nd 5d": {"electrons_per_atom": 1.8, "centre_eV": null, "lower_mark_eV": null, "upper_mark_eV": -1.1}, "Te 5s": {"electrons_per_atom": 1.7, "centre_eV": -10.01, "lower_mark_eV": -10.3, "upper_mark_eV": -9.1}, "Te 5p": {"electrons_per_atom": 4.8, "centre_eV": -1.45, "lower_mark_eV": -2.4, "upper_mark_eV": -0.6}}, "shares_within_0.3_eV_of_the_valence_band_top_percent": {"Te 5p": 94, "Nd 5d": 4, "the rest": 2}, "shares_within_0.3_eV_of_the_conduction_band_bottom_percent": {"Nd 5d": 74, "Te 5p": 7, "the rest": 19}, "shares_of_the_highest_filled_state_percent": {"Te 5p": 99, "the rest": 1}, "shares_of_the_lowest_empty_state_percent": {"Nd 5d": 74, "Te 5p": 5, "the rest": 21}}, "ground_state": {"method": "r²SCAN+rVV10", "program": "our DFT code", "energy_above_hull_meV_per_atom": 0, "magnetic_order_without_4f_moments": "none"}, "notes_on_the_results": {"notes": ["Part of Nd 5d lies far down, among the s bands, which pull its lower mark down to −7.9 eV, and can pull its centre too, which comes out at −2.09 eV, so neither is given as a value.", "The highest energy at which Cs 5p holds most of the states is −8.12 eV, and the next band begins 5.15 eV above that.", "The remaining notes are on the crystal's structure and ground state.", "The ground state's band edges weren't searched for again with spin–orbit coupling, so its gap with that may be too wide."]}, "run_times": {"this_property": ["Our DFT code, r²SCAN+rVV10 single point with density of states (4 atoms, 7×7×7 k-mesh, 14×14×14 k-mesh for the density of states): 13 s on 16 vCPUs (AMD EPYC)."]}}